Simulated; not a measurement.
{"what": "Modifying a surface, as before an etch: OH replaced by F, on β-Si₃N₄(0001) with 6.0 OH and 6.0 NH per nm²", "coverage": "1 exchange in the cell, which is 0.7 per nm², or 1/3 for each (1×1) cell of the unreconstructed face", "series": "The coverage changes, through 1, 3, 6 and 9 in the cell.", "method": "Plane-wave PAW DFT in our DFT code, with a smooth cutoff centred on 570 eV, a Γ-centred 2×2 mesh, a dipole correction, and Gaussian smearing of 0.02 eV, extrapolated to zero. Slabs and gases were relaxed in r²SCAN+rVV10. RPBE, rev-vdW-DF2 and HSE06 are single points on the r²SCAN+rVV10 structures and lattice, and of those only rev-vdW-DF2 has dispersion. The cell keeps the untreated lattice, so a modified layer can be strained. Energies have no zero-point, thermal or spin–orbit terms, and none is a barrier. Each slab's energy had a search for lower electronic states, spin-polarised ones included (a lighter one in HSE06). Each gas is the lowest of a few shapes, in each functional's own lowest spin, which needn't be the measured ground state.", "starting_surface": "H₃₆N₆₀O₉Si₄₅, over 149.9 Å². The slab was cut from the bulk crystal, with five atomic planes. Its lowest layers are held at the bulk's places, and their cut bonds are capped with H. Its top was annealed with the learned potential PET-MAD-S 1.6, and r²SCAN+rVV10 then chose among several forms. The crystal's own narrow channels run straight through the slab, to its held back. Its lowest empty level lies at its back.", "search": "Basin hopping with short anneals, on the learned potentials PET-MAD-XS and PET-MAD-S (1.6), which have no spin, tried 4,148 structures, with the added atoms on the surface, in its bonds and beneath it. The lowest structures with other added elements were also tried here, first on a learned potential. The surface's own atoms could move, but none was added or lost beyond the exchange, which fixes only the net composition. A structure didn't count if a molecule had come off (but for a hydride that hydrogen bonds hold), if two like added atoms had bonded, if one lay among the held atoms, or if it stood over 6 Å above the starting top. DFT calculated 15 of them and relaxed 11, with PET-MAD-S choosing the optimiser's steps. The lowest in this cell needn't be the real surface's form, nor one that it can reach.", "known_errors": "This surface's values haven't been checked against measurements. On elemental metals, r²SCAN+rVV10 overbound 14 measured adatoms by a mean 12% of their bonds (0.41 eV), and RPBE erred by 5%. Against nine measured enthalpies of reactions among main-group gases, the bare electronic energies were off by a mean 2% (0.16 eV) in r²SCAN+rVV10, 8% in RPBE, 5% in rev-vdW-DF2 and 2% in HSE06. Against four of tungsten's fluorides, which also lack spin–orbit coupling, r²SCAN+rVV10 overbound by a mean 7% (0.9 eV). Removal energies haven't been checked against measurements, and aren't etch rates. They can jump by several eV between coverages, with how well the hole heals. Of about 1,600 whose remaining atoms another calculation also reached, a fifth were over 10% lower with the rest in its lowest known form. RPBE's removal energies can be far below the others'. In one test each on Si, TiN and HfO₂, relaxing the slabs in RPBE at its own volume raised them by 1, 5 and 19% (up to 0.65 eV), which closed under a fifth of that difference. A second search, twice as hard and from another seed, ended over 0.05 eV a cell above or below the first in 3 of 78 plain overlayers, and in 33 of 76 rebuilt layers. Those 33 differed by a median 3% of the mean reaction energy (0.04 eV), and four by over 10%. On the same structures and one k-point, VASP differed from our DFT code by a mean 0.7% in both 173 reaction energies (0.01 eV) and 100 removal energies (0.03 eV).", "lowest_structure_in_r²SCAN+rVV10": "The added atoms lie on the surface, and break none of its back bonds.", "reaction_energies_eV (negative is downhill)": [{"reaction": "OH(surface) + HF(g) → F(surface) + H₂O(g)", "mean_from_the_starting_surface": {"r²SCAN+rVV10": -0.35, "RPBE": -0.42, "rev-vdW-DF2": -0.3, "HSE06": -0.36}, "methods_on_its_sign": "they agree, but in r²SCAN+rVV10 the starting surface's own lower form could account for its being downhill"}, {"reaction": "OH(surface) + 1/2 F₂(g) → F(surface) + 1/2 O₂(g) + 1/2 H₂(g)", "mean_from_the_starting_surface": {"r²SCAN+rVV10": -0.68, "RPBE": -0.76, "rev-vdW-DF2": -0.58, "HSE06": -0.65}, "methods_on_its_sign": "they agree, but in r²SCAN+rVV10 the starting surface's own lower form could account for its being downhill"}], "the_modified_layer": {"about": "All in r²SCAN+rVV10, as means over each group. For the surface's own atoms, two numbers are the values before and after the modification. Bonds are judged by distance. A back bond joins two of the starting surface's atoms, other than H and terminal groups, and counts as broken once it's 25% longer or another atom has gone into it. ICOHP (more negative for a stronger covalent bond, and not a bond energy) and the bond order ICOBI come from our DFT code's own, still provisional projection, and compare only between bonds of the same elements. Bader's charges are left out where their basins are in doubt. Löwdin's depend on the projection, and show only trends.", "added_atoms": [{"atoms": "1 F, bonded to 1 Si", "height_over_those_Å": 1.26, "Bader_charge_e": -0.88, "Löwdin_charge_e": -0.48, "F–Si": {"length_Å": 1.597, "ICOHP_eV": -8.71, "ICOBI": 0.64}}], "lowest_and_highest_added_atom_over_the_starting_top_Å": [-0.08, -0.08], "mean_distance_to_the_nearest_like_added_atom_Å": {"F": 13.16}, "the_surface's_atoms": [{"atoms": "1 Si, bonded to 1 F of the added atoms", "rise_Å": -0.04, "Bader_charge_e": [3.25, 3.26], "change_of_Löwdin_charge_e": 0.07, "back_bonds_an_atom": {"before": 3.0, "kept": 3.0}, "kept_back_bonds": {"to": "N", "length_Å": [1.724, 1.711], "ICOHP_eV": [-8.18, -8.42], "ICOBI": [0.781, 0.809]}}], "broken_back_bonds_in_the_cell": 0}, "levels_eV": {"about": "The edges are the highest filled and lowest empty levels on the mesh, from the vacuum over the top face. The whole slab's are often states of its untreated back, so the upper half's take only levels with a third or more of their weight above about the starting slab's middle, and can jump by 1 eV or more as a level crosses that share. They are a thin slab's, which may be surface states, and aren't the bulk's ionisation energy or electron affinity.", "edges": {"r²SCAN+rVV10": {"before": {"whole_slab": [-6.61, -1.92], "upper_half": [-6.83, -1.44]}, "after": {"whole_slab": [-6.56, -1.88], "upper_half": [-6.75, -1.39]}}, "HSE06": {"before": {"whole_slab": [-7.24, -2.17], "upper_half": [-7.47, -1.27]}, "after": {"whole_slab": [-7.2, -2.13], "upper_half": [-7.39, -1.24]}}}, "rise_of_the_vacuum_level_over_the_held_atoms'_potential": {"r²SCAN+rVV10": -0.04, "RPBE": -0.04, "rev-vdW-DF2": -0.04, "HSE06": -0.04}}, "other_structures": {"others_that_r²SCAN+rVV10_relaxed_to_within_0.01_to_0.2_eV_a_cell": 4}, "structure": {"about": "Relaxed in r²SCAN+rVV10, in Cartesian Å, and without its 81 deepest atoms.", "cell": [[13.158, 0.0, 0.0], [-6.579, 11.395, 0.0], [0.0, 0.0, 28.0]], "added": ["F 10.92 1.08 10.24"], "others": ["O 0.19 5.13 10.34", "O 8.63 5.19 10.33", "O 2.08 1.40 10.32", "O -2.24 8.68 10.32", "O 6.76 8.91 10.32", "O 6.75 1.32 10.32", "O 4.35 4.89 10.32", "O 2.07 8.98 10.32", "H 1.84 0.46 10.30", "H 8.39 4.26 10.29", "H -0.53 5.78 10.28", "H 6.05 9.57 10.28", "H -1.32 8.98 10.27", "H 1.88 8.03 10.25", "H 5.26 5.20 10.25", "H 6.02 1.95 10.24", "H -0.58 2.75 9.78", "H 9.49 2.70 9.66", "H -2.45 5.62 9.65", "H -3.64 10.26 9.64", "H -0.48 10.72 9.64", "H 4.11 9.43 9.64", "H 6.11 6.93 9.63", "H 2.94 6.43 9.63", "H 4.10 1.83 9.63", "N 2.19 11.39 9.14", "N 8.77 7.60 9.14", "N 2.20 3.79 9.14", "Si 1.14 5.14 9.02", "Si -2.69 7.82 9.02", "Si 3.89 4.02 9.02", "Si 1.53 9.80 9.02", "Si 7.73 8.96 9.02", "Si 1.54 2.21 9.01", "Si 8.12 6.02 9.01", "Si 7.72 1.36 9.01", "N 4.57 10.05 8.98", "Si 10.45 0.21 8.98", "N 4.58 2.45 8.97", "N -0.17 10.01 8.97", "N 6.41 6.22 8.97", "N -2.01 6.24 8.97", "N 2.17 6.52 8.97", "N -4.40 10.33 8.97", "N 8.75 2.73 8.96", "N -0.15 2.37 8.94", "N 4.39 7.60 7.67", "N 10.96 3.79 7.66", "N -2.19 11.39 7.66", "Si -1.16 2.40 7.57", "Si -1.50 5.38 7.57", "Si 2.66 7.40 7.57", "Si 5.08 9.19 7.57", "Si -1.17 10.00 7.56", "Si 5.41 6.21 7.56", "Si 5.08 1.59 7.56", "Si -3.91 11.20 7.56", "Si 9.25 3.60 7.56", "N 0.22 5.22 7.55", "N 6.80 9.03 7.55", "N -2.16 8.59 7.55", "N 1.94 8.97 7.55", "N 8.52 5.17 7.55", "N 4.42 4.79 7.55", "N 6.80 1.43 7.55", "N 10.97 1.00 7.54", "N 1.97 1.39 7.54"]}, "run_times": ["r²SCAN+rVV10 relaxation of the starting surface in our DFT code, with other functionals' single points (150 atoms): 835 s on 16 vCPUs (AMD EPYC).", "r²SCAN+rVV10 relaxations of a gas in our DFT code, with other functionals' single points, 5 runs (2 to 3 atoms): 29 to 1,851 s each on 8 vCPUs (AMD EPYC).", "relaxations with the treatment undone, on the learned potential PET-MAD-S (1.6): 468 s on 16 vCPUs (Intel Xeon).", "HSE06 single points in our DFT code, from r²SCAN+rVV10's states, 2 runs (149 to 150 atoms): 35 to 46 s each on one H100.", "basin hopping on the learned potentials PET-MAD-XS and PET-MAD-S (1.6), 2 runs (149 atoms): 3,089 to 3,274 s each on 16 vCPUs (AMD EPYC).", "r²SCAN+rVV10 relaxations of a coverage's candidates in our DFT code, with other functionals' single points (149 atoms): 5,188 s on 16 vCPUs (Intel Xeon).", "relaxations with a learned potential, and not DFT (149 atoms): 1 s on one shared H100.", "a look for atoms to remove, on the learned potential PET-MAD-S (1.6): 1 s on 16 vCPUs (Intel Xeon)."]}